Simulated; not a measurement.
{"formula": "Mg3PdIn", "space_group": "C2/m", "property": "relaxed structure and formation energy", "method": {"name": "r²SCAN", "program": "dft", "known_error": "On alloys and other crystals with few anions or none in our tests, it missed measured formation enthalpies by 0.05 eV per atom and volumes by 1.5% on average. Its competing phases and elements may have used any of our builds. Put on one zero, their energies agreed within 0.13 meV per atom in nine of ten, but about one magnetic run in fifty ended in another state."}, "notes": ["A learned potential took the relaxation's first steps, and DFT finished it. No distortion of lower symmetry was looked for, except any that an order of spins or orbitals brings, so the crystal may be unstable against one.", "The hull is built from a list of measured and predicted phases of these elements, in the same method. Most of those were relaxed by a learned potential and then loosely by DFT, which in a few left the potential's cell as it was.", "In our tests the cohesive energies of 22 transition metals missed by 0.4 eV per atom on average, and a compound carries its elements' errors in proportion.", "The states at the Fermi level are averaged over about 0.1 eV.", "A label such as Mg1 counts that element's sites, in the structure's order.", "The formation energy is relative to hcp Mg, fcc Pd (ferromagnetic in r²SCAN, unlike the real metal; the moments lower that metal by about 10 meV per Pd atom) and tetragonal In.", "Our list of phases has no other structure of this formula, so none was compared."], "structure": {"cell": {"a": 10.196, "b": 4.572, "c": 8.832, "beta": 92.78}, "sites": [["Mg", "4i", 0.0918, 0, 0.3612], ["Mg", "4i", 0.1293, 0, 0.8991], ["Mg", "4i", 0.3865, 0, 0.3647], ["Pd", "4i", 0.2462, 0, 0.6162], ["In", "4i", 0.4118, 0, 0.8688]], "relaxed_in": "r²SCAN", "before_relaxation": {"source": "a calculated one from the Alexandria database", "space_group": "C2/m", "cell": {"a": 10.273, "b": 4.585, "c": 8.938, "beta": 92.58}, "sites": [["Mg", "4i", 0.0915, 0, 0.3623], ["Mg", "4i", 0.1281, 0, 0.8971], ["Mg", "4i", 0.3864, 0, 0.3631], ["Pd", "4i", 0.2458, 0, 0.6155], ["In", "4i", 0.4108, 0, 0.8687]]}}, "values": {"formation_energy_eV_per_atom": -0.37, "energy_above_hull_meV_per_atom": 21, "cohesive_energy_eV_per_atom": 2.7, "band_gap_eV": 0.0, "states_at_fermi_level_per_eV_per_atom": 0.25, "unenhanced_sommerfeld_coefficient_mJ_per_K2_per_mol_of_atoms": 0.59, "density_g_per_cm3": 4.75, "volume_Å3_per_atom": 20.56, "magnetic_order": "none", "dimensions_of_bonding": 3, "is_polar": false, "nearest_neighbours_Å": {"Mg–Pd": 2.67, "Pd–In": 2.73}, "neighbours": {"Mg1": "3 Pd (1 at 2.68 and 2 at 2.82 Å), 7 Mg at 3.00 to 3.33 Å and 2 In at 3.06 Å", "Mg2": "1 Pd at 2.82 Å, 5 In (1 at 2.91, 2 at 3.11 and 2 at 3.19 Å) and 4 Mg (1 at 3.14, 1 at 3.25 and 2 at 3.26 Å)", "Mg3": "3 Pd (2 at 2.67 and 1 at 2.70 Å), 1 In at 2.98 Å and 8 Mg at 3.00 to 3.33 Å", "Pd": "7 Mg at 2.67 to 2.82 Å, 1 In at 2.73 Å and 2 Pd at 3.08 Å", "In": "1 Pd at 2.73 Å, 1 In at 2.86 Å and 8 Mg at 2.91 to 3.19 Å"}, "lowest_mixture_of_other_formulas": [{"formula": "Mg6PdIn2", "space_group": "P-62m", "share_of_atoms": 0.45, "formation_energy_eV_per_atom": -0.283, "structure_is_from": "OQMD"}, {"formula": "Mg2PdIn", "space_group": "P4/mmm", "share_of_atoms": 0.4, "formation_energy_eV_per_atom": -0.461, "structure_is_from": "Alexandria"}, {"formula": "Mg2Pd", "space_group": "Fd-3m", "share_of_atoms": 0.15, "formation_energy_eV_per_atom": -0.528, "structure_is_from": "the Materials Project"}], "energy_above_that_mixture_meV_per_atom": 21}, "notes_on_the_results": {"notes": ["The relaxed crystal is itself among the listed phases, one from Alexandria.", "No moments survive from a start with parallel spins."]}, "run_times": {"relaxation_and_ground_state": ["The learned potential PET-MAD, first guess at the structure, which DFT may not use (10 atoms): 12 s on 4 vCPUs (AMD EPYC).", "r²SCAN single point, 2 runs (10 atoms): 7 s (160 k-points, light settings) and 14 s (48 k-points, spin-polarised) on 4 vCPUs (AMD EPYC).", "r²SCAN single point, 2 runs (10 atoms): 8 s (160 k-points, spin-polarised, light settings) and 9 s (432 k-points) on 16 vCPUs (AMD EPYC).", "r²SCAN relaxation, 2 runs (10 atoms): 11 s (243 k-points, 5 steps) and 14 s (432 k-points, 4 steps) on 16 vCPUs (AMD EPYC).", "r²SCAN single point with band energies (10 atoms, 240 k-points, bands at 282 k-points): 9 s on 16 vCPUs (AMD EPYC).", "Together these used 16 vCPU-minutes."]}}